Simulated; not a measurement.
{"formula": "Sr2CuTeO6", "space_group": "I4/m", "property": "vacancy", "of": {"defect": "Sr vacancy", "charge": 0}, "method": {"name": "r²SCAN supercell, relaxed in a fixed cell", "program": "dft", "known_error": "In 25 pure metals the vacancy's energy was 0.3 eV from the measured one on average and up to 1.1 eV off, and five vacancies other than O's in compounds with a gap were 0.2 to 1.1 eV too low; no alloy or metallic compound was checked, and of magnetic compounds only two oxides, whose O vacancies were 0.3 and 0.9 eV too high."}, "notes": ["It is in an antiferromagnetic supercell of 80 atoms that repeats every 10.8 Å.", "In the compound the chemical potential of Sr is at most its element's, and wherever it is lower, the vacancy costs less by as much.", "Only the neutral defect was calculated, though in a crystal with a gap a charged one may cost less.", "The values leave out spin–orbit coupling.", "The remaining notes are on the crystal's structure and ground state.", "r²SCAN can choose the wrong magnetic order, or give one to a crystal that really has none."], "caution": "Some of these results are doubtful; see the notes after them.", "values": {"formation_energy_with_its_atom_put_in_its_element_eV": 8.54, "the_same_with_no_atom_moved_eV": 9.77, "element_as": "fcc Sr (space group Fm-3m, ferromagnetic in r²SCAN, unlike the real metal; the moments lower that metal by about 8 meV per Sr atom)", "change_of_net_moment_muB": 0.0}, "structure": {"cell": {"a": 5.415, "c": 8.564}, "sites": [["Sr", "4d", 0, 0.5, 0.25], ["Cu", "2a", 0, 0, 0], ["Te", "2b", 0, 0, 0.5], ["O", "4e", 0, 0, 0.2762], ["O", "8h", 0.2017, 0.3025, 0]], "relaxed_in": "r²SCAN", "starting_structure": "a measured one from the Crystallography Open Database"}, "ground_state": {"method": "r²SCAN", "program": "dft", "energy_above_hull_meV_per_atom": 0, "magnetic_order": "antiferromagnetic"}, "notes_on_the_results": {"notes": ["Relaxing moves the nearest atoms: 12 O by 0.05 to 0.29 Å outwards.", "The crystal's gap in r²SCAN is 1.16 eV, and the vacancy leaves 4.0 empty states in it, about 0.8 eV above the valence band, and 2.0 holes in the valence band or near it. Further empty levels lie down to about 0.2 eV under the conduction band. Electrons or holes crowd the band of so small a cell, and an estimate of that, 0.61 eV, has been taken off the energy. Even so, the vacancy's energy can lie 0.5 eV from a lone one's.", "Many real oxides, nitrides and halides trap a hole on one or two anions beside a cation's vacancy, and a functional without exact exchange tends to spread it. So such a vacancy's empty levels may lie much deeper in the gap, and nothing here shows that it is a shallow acceptor.", "A learned potential (PET-OMat) gave DFT its first guess, and found no other low minimum by pushing the atoms around this vacancy. Four further starting structures for DFT had a new bond between two of the vacancy's anions. Those gave no clearly lower form. Also relaxed: the same site from a starting structure with bonded anions, 0.33 eV higher (its largest move is O's 0.33 Å); the same site from a starting structure with bonded anions, 2.29 eV higher (its largest move is O's 1.38 Å and its shortest new contact is O–O at 1.56 Å).", "The remaining notes are on the crystal's structure and ground state.", "Without a U, the gap in r²SCAN of a compound with moments on an open d shell can be several times too narrow."]}, "run_times": {"this_property": ["The learned potential PET-OMat, relaxations of a supercell with a vacancy (79 atoms, 1 defect position): 79 s on 16 vCPUs (AMD EPYC).", "r²SCAN relaxation in a fixed cell, 6 runs (8 k-points, spin-polarised): from 68 s (80 atoms, 5 steps) to 2.9 min (79 atoms, 12 steps) on 16 vCPUs (AMD EPYC), summing to 11 min.", "r²SCAN single point, 6 runs (spin-polarised): from 9 s (20 atoms, 64 k-points) to 94 s (79 atoms, 16 k-points) on 16 vCPUs (AMD EPYC), summing to 5.9 min.", "r²SCAN single point (20 atoms, 32 k-points, spin-polarised): 18 s on 4 vCPUs (AMD EPYC).", "Together these used 5.0 vCPU-hours.", "Its runs, timed or not, include those on the perfect crystal, but not any shared ones behind its element's energy."]}}